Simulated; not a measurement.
{"formula": "K3PaSn2S6", "space_group": "C2/m", "property": "point defect", "of": {"defect": "S vacancy", "site": ["S", "4i", 0.2609, 0, 0.7071]}, "method": {"name": "HSE06 supercell at one k-point, with the atoms held where r²SCAN+rVV10 left them after a search in PBEsol, and corrected for its size", "program": "VASP 6.6.1, with our DFT code for the band gap and the permittivities, and pydefect 0.10.1 for the correction", "known_error": "Seven anion vacancies' levels were 0.5 eV from measured ones on average."}, "notes": ["Charges from +2 to −2 were calculated, in a supercell of 48 atoms whose images lie 11.2 Å apart. There, at one mean-value k-point, away from Γ, VASP relaxed twelve defect structures with PBEsol, and then, with r²SCAN+rVV10, the best at each charge that the defect held. A relaxation stops, often at its first step in the second functional, once it is predicted to gain under 4 meV more in the first or 8 meV in the second, and that gain is counted. One that runs out of steps may have up to 50 meV left. The size correction (after Kumagai and Oba) uses a static permittivity of 7 to 42 by axis. Of two sites it is on the one that is lowest at a charge of +2, by 0.08 eV in PBEsol. Its other charges were started only there, and on another site its levels may differ.", "The remaining notes are on the crystal's structure and ground state.", "Few compounds of Pa have been made, so a missing competing phase is likelier than usual.", "The gap in r²SCAN+rVV10 is typically 20 to 30% too narrow, by our tests.", "With spin–orbit coupling a gap in r²SCAN+rVV10 is usually too narrow, so it needn't be nearer the real one than the gap without."], "caution": "Some of these results are doubtful; see the notes after them.", "structure": {"cell": {"a": 7.24, "b": 12.52, "c": 7.479, "beta": 108.74}, "sites": [["K", "2a", 0, 0, 0], ["K", "4g", 0, 0.3246, 0], ["Pa", "2d", 0, 0.5, 0.5], ["Sn", "4h", 0, 0.1653, 0.5], ["S", "4i", 0.2609, 0, 0.7071], ["S", "8j", 0.2228, 0.3454, 0.7049]], "relaxed_in": "r²SCAN+rVV10", "starting_structure": "a calculated one from the Alexandria database"}, "values": {"host_band_gap_eV": 2.06, "stable_charges": null, "transition_levels": [{"charges": "+2/+1", "above_valence_band_eV": 0.88, "below_conduction_band_eV": 1.18}, {"charges": "+1/-1", "above_valence_band_eV": null, "below_conduction_band_eV": null}]}, "ground_state": {"method": "r²SCAN+rVV10", "program": "our DFT code", "energy_above_hull_meV_per_atom": 0, "magnetic_order": "none"}, "notes_on_the_results": {"notes": ["VASP then ran HSE06 on four of the defect's structures and on the perfect cell, with the atoms held. Those are the states that were stable in r²SCAN or might become so, and the hybrid hasn't tested any other charge. The valence-band top is the perfect cell's highest level, moved by r²SCAN's step from its k-point to the true top, and the gap of 2.1 eV is HSE06's by our DFT code. These values leave out spin–orbit coupling, which narrows the ground state's gap by 0.16 eV.", "The study in r²SCAN has these doubts. At a charge of −1, but for the move of the conduction-band bottom to HSE06's, electrons are bound hardly more deeply than in the perfect crystal, if at all, and may lie on the host. So that charge isn't counted. Whether a charge more negative than +1 is stable isn't known, since that turns on an energy that this method can't give. The hybrid ran only on its structures, so a level beside a charge of −1 isn't settled here either.", "At a charge of 0 it was run only without spin, between two states that have spin. So a lower state there may have been missed, and the level that skips it isn't settled.", "As the Fermi level rises through the gap, the defect's charge seems to go from +2 to +1, then −1. (+2/+1) lies 0.88 eV above the valence-band top and 1.18 eV below the conduction-band bottom. (+1/−1) isn't settled, and came out 1.24 eV above the valence-band top and 0.83 eV below the conduction-band bottom. It takes more than one electron at once, but there the charge 0 lies 0.10 eV higher, so near that a negative U isn't shown.", "Counting from the valence-band top, the study from r²SCAN+rVV10's energies, in the same gap, has (+2/+1) at 0.79 eV; (+1/−1) at 1.20 eV. Not all of that study's levels are settled.", "At a charge of +2, its nearest Pa (at first 2.67 Å away) moves about 0.25 Å outwards, its 2 nearest Sn (at first 2.89 Å away) move about 0.15 Å outwards, and its 2 nearest K (at first 3.19 Å away) move about 0.05 Å outwards. At a charge of +1, with one unpaired electron and 89% of the atoms' spin on one Pa, its nearest Pa (at first 2.67 Å away) moves about 0.2 Å outwards, its 2 nearest Sn (at first 2.89 Å away) move about 0.1 Å outwards, and its 2 nearest K (at first 3.19 Å away) move by under 0.05 Å on average. At a charge of −1, with one unpaired electron and 93% of the atoms' spin on one Pa, its nearest Pa (at first 2.67 Å away) moves about 0.15 Å outwards, its 2 nearest Sn (at first 2.89 Å away) move about 0.3 Å inwards, and its 2 nearest K (at first 3.19 Å away) move by under 0.05 Å on average.", "Much of the conduction-band bottom lies on Pa, whose 5f levels r²SCAN+rVV10 misplaces, so the defect's levels are less sure than usual."]}, "run_times": {"this_property": ["Our DFT code, r²SCAN single point, 2 runs (12 atoms): 7 s (30 k-points) and 18 s (5×5×5 k-mesh) on 4 vCPUs (AMD EPYC).", "Our DFT code, r²SCAN single point with band energies, 2 runs (12 atoms, 30 k-points): 7 s (bands at 56 k-points) and 9 s (bands at 77 k-points) on 16 vCPUs (AMD EPYC).", "Our DFT code, r²SCAN single point with band energies (12 atoms, 63 k-points, bands at 4 k-points): 15 s on 4 vCPUs (AMD EPYC).", "Our DFT code, HSE06 single point with band energies (12 atoms, 60 k-points, bands at 4 k-points): 3.3 min on 16 vCPUs (Intel Xeon).", "Our DFT code, r²SCAN DFPT Γ-point phonons, permittivity and Born charges with their ground state (12 atoms, 84 k-points, 128-point k-mesh for the field's response in a reduced basis, 1,152-point k-mesh for the sum of the electric susceptibility): 14 min on 16 vCPUs (AMD EPYC).", "pydefect, finite-size charge corrections, 16 runs: 2 to 3 s each on 4 vCPUs (AMD EPYC), summing to 34 s.", "Its runs, timed or not, include those on the perfect crystal, and the semilocal search for the defect's structures."]}}